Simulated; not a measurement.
{"formula": "U4As3N4", "space_group": "Amm2", "property": "orbital make-up of the electronic states", "method": {"name": "r²SCAN, with Löwdin's projections of the states", "program": "our DFT code", "known_error": "In our tests on 61 crystals, our DFT code and VASP agreed within 0.05 eV on a centre and 1 point on a share nine times in ten, but another choice of orbitals often changes a share by 10 to 60% of itself, and typically moves a centre by 0.1 eV, or by 0.3 for an early metal's d and 0.7 for a metal's p."}, "notes": ["Our DFT code projects the states on free atoms' orbitals, made orthogonal by Löwdin's method, and our own script averages over energy, so counts and shares are approximate.", "A shell's centre is the mean energy of the middle 80% of its filled states, over all its element's atoms, and its marks are the means around their 10% and 90% points. Its count includes its share of the bonds, so a formally empty shell has one too.", "What a shell has below the lowest energy that is counted, as in the 2s bands of N, O and F, is left out, so its count can be short.", "Energies are from the Fermi level, and states are counted down to −12 eV, or −17 for As 4s. A shell may have gaps between its marks, so its centre is a mean and needn't be a level. Weight in a distant band can pull a mark far out, and the centre too.", "In reality the 5f states of U are much changed by spin–orbit coupling and by correlation, which are left out, so their figures are only a rough guide.", "Densities of states are of both spins, and are converged to about 5%, except beside narrow peaks and in dips. Those at the Fermi level are averaged over about 0.1 eV, so beside a steep edge they take in its tail.", "The rest of the states lies in shells that aren't named, such as most elements' outer s, or in no orbital, as between the atoms. Most metals' empty p shells aren't projected on, so their neighbours' counts and shares take in part of that weight.", "The d shell of U is wide enough to take in part of the neighbours' states, so its weight in the filled states and at the Fermi level can be too high.", "The remaining notes are on the crystal's structure and ground state.", "A partly filled 5f shell has several states in r²SCAN, and a calculation can end in one that is up to 0.1 eV per atom above the lowest, with another gap and another ranking of the magnetic orders. In our tests, r²SCAN's volumes for metals with moments on uranium ran from 4% too small to 7% too large. In our tests against measurement, r²SCAN bound U₂N₃ too strongly, by 0.12 to 0.15 eV per atom, though it had UN's formation energy right.", "DFT can miss strong correlation in the 5f bands of uranium, so the real states at the Fermi level may be quite different.", "r²SCAN can give a metal moments that are too large, or that the real one lacks, and can choose the wrong order."], "caution": "The crystal's structure or ground state is in some doubt; see the notes after the results.", "structure": {"cell": {"a": 7.905, "b": 3.88, "c": 12.553}, "sites": [["U", "2a", 0, 0, 0], ["U", "2b", 0.5, 0, 0.0112], ["U", "4c", 0.24, 0, 0.6875], ["As", "2a", 0, 0, 0.3177], ["As", "4c", 0.328, 0, 0.3616], ["N", "2a", 0, 0, 0.5905], ["N", "2b", 0.5, 0, 0.6109], ["N", "4c", 0.2483, 0, 0.0952]], "relaxed_in": "r²SCAN", "starting_structure": "a guess, made by putting other elements into another crystal's structure, and relaxing or resizing it with learned potentials"}, "values": {"filled_shells": {"U 6d": {"electrons_per_atom": 2.0, "centre_eV": -4.09, "lower_mark_eV": -7.0, "upper_mark_eV": -1.7}, "U 5f": {"electrons_per_atom": 2.8, "centre_eV": -1.45, "lower_mark_eV": -4.0, "upper_mark_eV": -0.2}, "As 4s": {"electrons_per_atom": 1.5, "centre_eV": -10.76, "lower_mark_eV": -12.4, "upper_mark_eV": -6.4}, "As 4p": {"electrons_per_atom": 3.3, "centre_eV": -2.87, "lower_mark_eV": -5.8, "upper_mark_eV": -1.2}, "N 2p": {"electrons_per_atom": 3.6, "centre_eV": -3.95, "lower_mark_eV": -5.1, "upper_mark_eV": -2.4}}, "states_at_the_fermi_level_per_eV_per_atom": 0.51, "mean_states_per_eV_per_atom_in_ranges_from_the_fermi_level": {"−1.5 to 0 eV": 0.52, "−0.3 to 0 eV": 0.54, "0 to 0.3 eV": 1.0, "0 to 1.5 eV": 1.67}, "shares_at_the_fermi_level_percent": {"U 5f": 85, "As 4p": 7, "U 6d": 6, "N 2p": 1, "As 4s": 1, "the rest": 1}, "states_at_the_fermi_level_per_eV_per_atom_of_its_element": {"U 6d": 0.08, "U 5f": 1.2, "As 4s": 0.019, "As 4p": 0.12, "N 2p": 0.017}}, "ground_state": {"method": "r²SCAN", "program": "our DFT code", "energy_above_hull_meV_per_atom": 0, "magnetic_order": "ferromagnetic"}, "notes_on_the_results": {"notes": ["Within 1.5 eV of the Fermi level the density of states, per eV and atom and averaged over about 0.1 eV, is highest (2.86) at +1.20 eV. Within 1.5 eV of the Fermi level it is lowest (0.22) at −0.95 eV.", "The remaining notes are on the crystal's structure and ground state.", "The ground state's moments on uranium are the spins alone, without the orbital moments that spin–orbit coupling brings. The real moments on uranium, and their order, may be quite different, and in many such metals they vanish.", "Spin–orbit coupling takes the ground state's density of states at the Fermi level from 0.51 to 0.70 per eV per atom. So large a change may come from a sharp peak, and is then unreliable."]}, "run_times": {"this_property": ["Our DFT code, r²SCAN single point with density of states (11 atoms, 500 k-points, 2,916-point k-mesh for the density of states, spin-polarised): 4.9 min on 16 vCPUs (Intel Xeon)."]}}